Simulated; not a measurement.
{"formula": "TlRhBr6", "space_group": "C2/m", "property": "relaxed structure and formation energy", "method": {"name": "r²SCAN+rVV10", "program": "our DFT code", "known_error": "On crystals of molecules or chains in our tests, it missed measured formation enthalpies by 0.07 eV per atom and volumes by 3% on average. Its competing phases and elements may have used any of our builds. Put on one zero, their energies agreed within 0.13 meV per atom in nine of ten, but about one magnetic run in fifty ended in another state."}, "notes": ["DFT took every step of the relaxation. No distortion of lower symmetry was looked for, except any that an order of spins or orbitals brings, so the crystal may be unstable against one.", "The values with spin–orbit coupling rest on a further run, with no atom moved. All the others leave it out. In our tests on six compounds, our DFT code and VASP differed by 0.01 eV per atom on average in the coupling's effect on the formation energy.", "The hull is built from a list of measured and predicted phases of these elements, in the same method. Most of those were relaxed by a learned potential and then loosely by DFT, which in a few left the potential's cell as it was.", "In our tests the cohesive energies of 22 transition metals missed by 0.4 eV per atom on average, and a compound carries its elements' errors in proportion.", "Without spin–orbit coupling, which lowers free atoms of Tl, Pb, Bi and Po, the cohesive energy is too high.", "A label such as Br1 counts that element's sites, in the structure's order.", "The formation energy is relative to hcp Tl, fcc Rh and solid Br₂.", "Our list of phases has no other structure of this formula, so none was compared.", "In our tests on compounds of Rh, Ir, Pd, Pt or Au with oxygen or a halogen, the gap in r²SCAN+rVV10 was typically 30 to 50% narrower than HSE06's, which may itself be too wide."], "caution": "Some of these results are doubtful; see the notes after them.", "structure": {"cell": {"a": 8.039, "b": 10.219, "c": 6.887, "beta": 110.58}, "sites": [["Tl", "2a", 0, 0, 0], ["Rh", "2c", 0, 0, 0.5], ["Br", "4i", 0.2664, 0, 0.3961], ["Br", "8j", 0.1298, 0.1697, 0.7703]], "relaxed_in": "r²SCAN+rVV10", "before_relaxation": {"source": "a calculated one from the Alexandria database", "space_group": "C2/m", "cell": {"a": 8.474, "b": 10.908, "c": 7.03, "beta": 110.96}, "sites": [["Tl", "2a", 0, 0, 0], ["Rh", "2c", 0, 0, 0.5], ["Br", "4i", 0.2542, 0, 0.3963], ["Br", "8j", 0.1255, 0.1595, 0.7692]]}}, "values": {"formation_energy_eV_per_atom": -0.502, "energy_above_hull_meV_per_atom": 68, "cohesive_energy_eV_per_atom": 2.64, "band_gap_eV": 1.19, "gap_is_direct": false, "least_direct_gap_eV": 1.37, "density_g_per_cm3": 4.93, "volume_Å3_per_atom": 33.11, "magnetic_order": "none", "formation_energy_with_spin_orbit_eV_per_atom": -0.491, "band_gap_with_spin_orbit_eV": 1.19, "least_direct_gap_with_spin_orbit_eV": 1.36, "dimensions_of_bonding": 1, "is_polar": false, "nearest_neighbours_Å": {"Rh–Br": 2.49, "Tl–Br": 2.79}, "neighbours": {"Tl": "6 Br (4 at 2.79 and 2 at 2.81 Å) [TlBr₆ octahedron, angles 76 to 104°]", "Rh": "6 Br at 2.49 Å [RhBr₆ octahedron]", "Br1": "1 Rh at 2.49 Å and 1 Tl at 2.81 Å (Rh–Br–Tl 81°)", "Br2": "1 Rh at 2.49 Å and 1 Tl at 2.79 Å (Rh–Br–Tl 81°)"}, "shortest_distances_of_other_pairs_Å": {"Tl–Rh": 3.44}, "lowest_mixture_of_other_formulas": [{"formula": "RhBr3", "space_group": "C2/m", "share_of_atoms": 0.5, "formation_energy_eV_per_atom": -0.563, "structure_is_from": "the Materials Project"}, {"formula": "TlBr3", "space_group": "C2/m", "share_of_atoms": 0.5, "formation_energy_eV_per_atom": -0.577, "structure_is_by_analogy": true}], "energy_above_that_mixture_meV_per_atom": 68, "lower_form_from_a_second_start": {"space_group": "C2/m", "cell": {"a": 6.415, "b": 11.295, "c": 6.84, "beta": 81.21}, "sites": [["Tl", "2a", 0, 0, 0], ["Rh", "2c", 0, 0, 0.5], ["Br", "4i", 0.3176, 0, 0.2387], ["Br", "8j", 0.1561, 0.1537, 0.6962]]}}, "notes_on_the_results": {"notes": ["Through its 6 Br, Tl shares faces with 2 Rh. Through its 6 Br, Rh shares faces with 2 Tl.", "The strongest bonds, judged by their lengths, form chains, and the shortest contact between those is Br–Br at 3.48 Å.", "Started from a learned potential's guess instead, DFT relaxes the crystal into another form, with space group C2/m and 30.61 Å³ per atom, which is 18 meV per atom lower, and which the energy above the hull doesn't count.", "Neighbours in that form: Tl has 6 Br (4 at 2.77 and 2 at 2.80 Å) [TlBr₆ octahedron, angles 77 to 103°]. Rh has 6 Br at 2.50 Å [RhBr₆ octahedron]. Br1 has 1 Rh at 2.50 Å and 1 Tl at 2.80 Å (Rh–Br–Tl 80°). Br2 has 1 Rh at 2.50 Å and 1 Tl at 2.77 Å (Rh–Br–Tl 81°). The shortest Tl–Rh distance is 3.42 Å.", "In that form the strongest bonds, judged by their lengths, form chains, and the shortest contact between those is Br–Br at 3.52 Å.", "The other values and the later notes are of the crystal, and not of that form.", "No moments survive from a start with parallel spins.", "The band gap is indirect, from the zone-boundary point k = (0, 1, 0) to Γ. The least direct gap lies at the zone-boundary point k = (0, 1, 0). Here k is in the reciprocal axes of the conventional cell."]}, "run_times": {"relaxation_and_ground_state": ["The learned potential PET-MAD, first guess at the structure, which DFT may not use (8 atoms): 9 s on 4 vCPUs (AMD EPYC).", "Our DFT code, r²SCAN+rVV10 single point, 4 runs (8 atoms): from 10 s (3×3×3 k-mesh) to 23 s (36 k-points, spin-polarised) on 4 vCPUs (Intel Xeon), summing to 77 s.", "Our DFT code, r²SCAN+rVV10 relaxation, 3 runs (8 atoms): from 20 s (3×3×3 k-mesh, 6 steps) to 25 s (36 k-points, 7 steps) on 4 vCPUs (Intel Xeon), summing to 66 s.", "Our DFT code, r²SCAN+rVV10 relaxation, 4 runs (8 atoms): from 7 s (180 k-points, 2 steps) to 17 s (144 k-points, 4 steps) on 16 vCPUs (Intel Xeon), summing to 41 s.", "Our DFT code, r²SCAN+rVV10 single point with band energies (8 atoms, 45 k-points, bands at 89 k-points): 11 s on 16 vCPUs (Intel Xeon).", "Our DFT code, r²SCAN+rVV10 single point with band energies, 2 runs (8 atoms, 45 k-points): 13 s (bands at 11 k-points) and 14 s (bands at 22 k-points) on 4 vCPUs (Intel Xeon).", "Our DFT code, r²SCAN+rVV10+SOC single point with band energies (8 atoms, 3×3×3 k-mesh, bands at 12 k-points): 14 s on 16 vCPUs (Intel Xeon).", "Together these used 30 vCPU-minutes."]}}